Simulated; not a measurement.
{"formula": "K3NiH5", "space_group": "P4/mbm", "property": "spin–orbit splittings at the band edges", "method": {"name": "r²SCAN with spin–orbit coupling", "program": "dft", "known_error": "In our tests on 11 semiconductors with no atom heavier than tellurium, r²SCAN's split-off energies were typically 5% under the measured ones (in Carrier and Wei, arXiv:cond-mat/0403409), while its gaps are usually too narrow, and its spin splittings have had only one test against measurement (Sakano et al., arXiv:1205.3005)."}, "notes": ["The bands, and so the gap, were made self-consistent with spin–orbit coupling, with no atom moved.", "The crystal has an inversion, which with time reversal keeps every level twofold, so no band's spins are split.", "Coordinates of k are in the reciprocal axes of the conventional cell.", "The remaining notes are on the crystal's structure and ground state.", "The gap in r²SCAN is typically 20 to 30% too narrow, by our tests."], "values": {"r²SCAN_gap_without_the_coupling_eV": 2.38, "r²SCAN_gap_with_the_coupling_eV": 2.35, "valence_top_at": "near k = (0.33, 0.25, 0.5)", "conduction_bottom_at": "Z", "valence_spin_splitting_meV": 0, "valence_spin_splitting_coefficient_α_eV_Å": 0, "conduction_spin_splitting_meV": 0, "conduction_spin_splitting_coefficient_α_eV_Å": 0}, "structure": {"cell": {"a": 7.233, "c": 5.64}, "sites": [["K", "2a", 0, 0, 0], ["K", "4h", 0.1823, 0.6823, 0.5], ["Ni", "2d", 0, 0.5, 0], ["H", "2b", 0, 0, 0.5], ["H", "8k", 0.3937, 0.8937, 0.1895]], "relaxed_in": "r²SCAN", "starting_structure": "a guess, made by putting other elements into another crystal's structure, and relaxing or resizing it with learned potentials"}, "ground_state": {"method": "r²SCAN", "program": "dft", "energy_above_hull_meV_per_atom": 9, "magnetic_order": "none"}, "notes_on_the_results": {"notes": ["Without the coupling, neither edge is a threefold level that lies clear of the other bands, so no split-off energy is given."]}, "run_times": {"this_property": ["r²SCAN+SOC single point with band energies (18 atoms, 36 k-points, with a search for the band edges over many further k-points): 9 s on 16 vCPUs (Intel Xeon)."]}}